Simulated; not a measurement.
{"formula": "ScWN3", "space_group": "P2_1/m", "property": "elastic stiffness", "method": {"name": "r²SCAN, from the stresses under strains of about 1% with the atoms relaxed, at 0 K", "program": "dft", "known_error": "In our tests of r²SCAN on semiconductors and insulators without moments, the bulk modulus was typically 6% from the measured one (167 crystals), and the shear modulus 4%, mostly too high (57)."}, "notes": ["The constants are the independent ones, in Voigt's notation, with x along a and y in the plane of a and b.", "The first three moduli are a polycrystal's, as Hill's means of Reuss's and Voigt's bounds, and they give the sound speeds and the Debye temperature. The hydrostatic bulk modulus is a single crystal's, in the limit of zero pressure. The minimum conductivity is Cahill's estimate of what vibrations alone would carry in the same solid fully disordered, at high temperature, and isn't the crystal's.", "An elastically stable crystal can still have unstable vibrations.", "The values leave out spin–orbit coupling.", "The remaining notes are on the crystal's structure and ground state.", "The gap in r²SCAN is typically 20 to 30% too narrow, by our tests."], "structure": {"cell": {"a": 5.319, "b": 3.466, "c": 7.907, "beta": 107.91}, "sites": [["Sc", "2e", 0.0291, 0.25, 0.3276], ["W", "2e", 0.4823, 0.25, 0.8165], ["N", "2e", 0.2062, 0.25, 0.606], ["N", "2e", 0.6291, 0.25, 0.1129], ["N", "2e", 0.783, 0.25, 0.759]], "relaxed_in": "r²SCAN", "starting_structure": "a calculated one from the Open Quantum Materials Database"}, "values": {"bulk_modulus_GPa": 142, "shear_modulus_GPa": 61.8, "young_modulus_GPa": 162, "poisson_ratio": 0.31, "elastically_stable": true, "elastic_constants_GPa": {"C11": 203, "C12": 91.0, "C13": 88.5, "C22": 264, "C23": 125, "C33": 221, "C44": 101, "C55": 46.6, "C66": 55.4, "C15": -15.2, "C25": 19.4, "C35": 3.4, "C46": 20.4}, "density_g_per_cm3": 6.48, "hydrostatic_bulk_modulus_GPa": 140, "bulk_modulus_bounds_GPa": [140, 144], "shear_modulus_bounds_GPa": [57.3, 66.2], "universal_anisotropy_index": 0.8, "bulk_over_shear_modulus": 2.3, "young_moduli_along_x_y_z_GPa": [150, 174, 150], "linear_compressibilities_along_x_y_z_per_TPa": [3.21, 1.55, 2.37], "longitudinal_sound_speed_km_per_s": 5.88, "transverse_sound_speed_km_per_s": 3.09, "mean_sound_speed_km_per_s": 3.45, "debye_temperature_K": 428, "minimum_lattice_thermal_conductivity_W_per_m_K": 1.2}, "ground_state": {"method": "r²SCAN", "program": "dft", "energy_above_hull_meV_per_atom": 4, "magnetic_order": "none"}, "run_times": {"this_property": ["r²SCAN relaxation in a fixed cell for the elastic constants, 9 runs (10 atoms, 140 k-points): from 8 s (1 step) to 21 s (6 steps) on 16 vCPUs (AMD EPYC), summing to 2.0 min."]}}